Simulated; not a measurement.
{"formula": "Li5BrO6", "space_group": "C2/m", "property": "spin–orbit splittings at the band edges", "method": {"name": "r²SCAN with spin–orbit coupling", "program": "dft", "known_error": "In our tests on 11 semiconductors with no atom heavier than tellurium, r²SCAN's split-off energies were typically 5% under the measured ones (in Carrier and Wei, arXiv:cond-mat/0403409), while its gaps are usually too narrow, and its spin splittings have had only one test against measurement (Sakano et al., arXiv:1205.3005)."}, "notes": ["The bands, and so the gap, were made self-consistent with spin–orbit coupling, with no atom moved.", "The crystal has an inversion, which with time reversal keeps every level twofold, so no band's spins are split.", "Coordinates of k are in the reciprocal axes of the conventional cell.", "The remaining notes are on the crystal's structure and ground state.", "The gap in r²SCAN is typically 20 to 30% too narrow, by our tests."], "structure": {"cell": {"a": 5.034, "b": 8.633, "c": 4.971, "beta": 110.81}, "sites": [["Li", "2a", 0, 0, 0], ["Li", "4g", 0, 0.3396, 0], ["Li", "4h", 0, 0.1671, 0.5], ["Br", "2d", 0, 0.5, 0.5], ["O", "4i", 0.2816, 0, 0.7133], ["O", "8j", 0.2209, 0.3534, 0.7302]], "relaxed_in": "r²SCAN", "starting_structure": "a guess, made by putting other elements into another crystal's structure, and relaxing or resizing it with learned potentials"}, "values": {"r²SCAN_gap_without_the_coupling_eV": 2.07, "r²SCAN_gap_with_the_coupling_eV": 2.07, "valence_top_at": "zone-boundary point k = (0, 1, 0)", "conduction_bottom_at": "Γ", "valence_spin_splitting_meV": 0, "valence_spin_splitting_coefficient_α_eV_Å": 0, "conduction_spin_splitting_meV": 0, "conduction_spin_splitting_coefficient_α_eV_Å": 0}, "ground_state": {"method": "r²SCAN", "program": "dft", "energy_above_hull_meV_per_atom": 0, "magnetic_order": "none"}, "notes_on_the_results": {"notes": ["Without the coupling, neither edge is a threefold level that lies clear of the other bands, so no split-off energy is given."]}, "run_times": {"this_property": ["r²SCAN+SOC single point with band energies (12 atoms, 100 k-points, with a search for the band edges over many further k-points): 5 s on 16 vCPUs (AMD EPYC)."]}}